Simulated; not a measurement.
{"formula": "La12Ni6Zn", "space_group": "Im-3", "property": "electric field gradients and quadrupole couplings", "method": {"name": "r²SCAN", "program": "our DFT code", "known_error": "In our tests on 74 crystals, 83 quadrupole couplings of various elements lay typically 10% from the measured ones, and within 25% four times in five, though small ones can be far off."}, "notes": ["The gradients are for atoms at rest. Vzz is the tensor's principal value of largest size. A coupling is the size of eQVzz/h, for the isotope's tabulated quadrupole moment Q (Stone, IAEA, INDC(NDS)-0833, 2021).", "The gradient at Ni is less sure than the known error says. In our repeats of gradients over 0.3 × 10²¹ V/m² that passed our other checks, our DFT code's and VASP's sizes differed by over a quarter at 17 of 48 sites of Ni and 12 of 44 of Ir, against 4% of all others."], "caution": "Some of these results are doubtful; see the notes after them.", "structure": {"cell": {"a": 10.156}, "sites": [["La", "24g", 0, 0.1821, 0.3095], ["Ni", "12e", 0.1266, 0, 0.5], ["Zn", "2a", 0, 0, 0]], "relaxed_in": "r²SCAN", "starting_structure": "a calculated one from the Alexandria database"}, "values": {"sites": {"La": {"Vzz_1e21_V_per_m2": -6.53, "asymmetry": 0.41, "Vzz_axis": "at 80° to its shortest bond (to Ni)", "isotope": "139La", "quadrupole_coupling_size_MHz": 32.5, "highest_NQR_line_MHz": 6.85}, "Ni": {"Vzz_1e21_V_per_m2": 6.73, "asymmetry": 0.49, "isotope": "61Ni", "quadrupole_coupling_size_MHz": 26.4, "highest_NQR_line_MHz": 13.7}, "Zn": {"Vzz_1e21_V_per_m2": 0.0}}}, "ground_state": {"method": "r²SCAN", "program": "our DFT code", "energy_above_hull_meV_per_atom": 0, "magnetic_order": "none"}, "notes_on_the_results": {"notes": ["At Ni, a coarser mesh of k-points may change the gradient by up to a quarter, or by 0.04 × 10²¹ V/m² where it is small."]}, "run_times": {"this_property": ["Our DFT code, r²SCAN single point with electric field gradients, 2 runs (19 atoms): 16 s (6×6×6 k-mesh) and 22 s (8×8×8 k-mesh) on 16 vCPUs (AMD EPYC)."]}}